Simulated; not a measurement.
{"formula": "Pt2AgGa2", "space_group": "P4/mbm", "property": "relaxed structure and formation energy", "method": {"name": "r²SCAN", "program": "our DFT code", "known_error": "On alloys and other crystals with few anions or none in our tests, it missed measured formation enthalpies by 0.05 eV per atom and volumes by 1.5% on average. Its competing phases and elements may have used any of our builds. Put on one zero, their energies agreed within 0.13 meV per atom in nine of ten, but about one magnetic run in fifty ended in another state."}, "notes": ["A learned potential took the relaxation's first steps, and DFT finished it. No distortion of lower symmetry was looked for, except any that an order of spins or orbitals brings, so the crystal may be unstable against one.", "The values with spin–orbit coupling rest on a further run, with no atom moved. All the others leave it out. In our tests on six compounds, our DFT code and VASP differed by 0.01 eV per atom on average in the coupling's effect on the formation energy.", "The hull is built from a list of measured and predicted phases of these elements, in the same method. Most of those were relaxed by a learned potential and then loosely by DFT, which in a few left the potential's cell as it was.", "In our tests the cohesive energies of 22 transition metals missed by 0.4 eV per atom on average, and a compound carries its elements' errors in proportion.", "The states at the Fermi level are averaged over about 0.1 eV.", "The formation energy is relative to fcc Pt, fcc Ag and α-Ga.", "Our list of phases has no other structure of this formula, so none was compared."], "values": {"formation_energy_eV_per_atom": -0.512, "energy_above_hull_meV_per_atom": 54, "cohesive_energy_eV_per_atom": 4.49, "band_gap_eV": 0.0, "states_at_fermi_level_per_eV_per_atom": 0.21, "unenhanced_sommerfeld_coefficient_mJ_per_K2_per_mol_of_atoms": 0.49, "density_g_per_cm3": 13.45, "volume_Å3_per_atom": 15.75, "magnetic_order": "none", "formation_energy_with_spin_orbit_eV_per_atom": -0.486, "band_gap_with_spin_orbit_eV": 0.0, "states_at_fermi_level_with_spin_orbit_per_eV_per_atom": 0.21, "dimensions_of_bonding": 3, "is_polar": false, "nearest_neighbours_Å": {"Pt–Ga": 2.56, "Ag–Ag": 2.82}, "neighbours": {"Pt": "6 Ga (2 at 2.56 and 4 at 2.64 Å), 3 Pt (2 at 2.82 and 1 at 3.04 Å) and 2 Ag at 2.87 Å", "Ag": "2 Ag at 2.82 Å, 4 Pt at 2.87 Å and 8 Ga at 3.16 Å", "Ga": "6 Pt (2 at 2.56 and 4 at 2.64 Å), 2 Ga at 2.82 Å and 4 Ag at 3.16 Å"}, "lowest_mixture_of_other_formulas": [{"formula": "PtGa", "space_group": "P6_3/mmc", "share_of_atoms": 0.8, "formation_energy_eV_per_atom": -0.708, "structure_is_from": "Alexandria"}, {"formula": "Ag", "share_of_atoms": 0.2}], "energy_above_that_mixture_meV_per_atom": 54}, "structure": {"cell": {"a": 7.471, "c": 2.821}, "sites": [["Pt", "4g", 0.144, 0.644, 0], ["Ag", "2a", 0, 0, 0], ["Ga", "4h", 0.3459, 0.8459, 0.5]], "relaxed_in": "r²SCAN", "before_relaxation": {"source": "a calculated one from the Alexandria database", "space_group": "P4/mbm", "cell": {"a": 7.541, "c": 2.847}, "sites": [["Pt", "4g", 0.1425, 0.6425, 0], ["Ag", "2a", 0, 0, 0], ["Ga", "4h", 0.344, 0.844, 0.5]]}}, "notes_on_the_results": {"notes": ["No lower state came from starting with parallel spins."]}, "run_times": {"relaxation_and_ground_state": ["The learned potential PET-MAD, first guess at the structure, which DFT may not use (10 atoms): 14 s on 4 vCPUs (AMD EPYC).", "Our DFT code, r²SCAN single point, 5 runs (10 atoms): from 6 s (72 k-points, spin-polarised) to 39 s (224 k-points, spin-polarised, light settings) on 4 vCPUs, summing to 92 s.", "Our DFT code, r²SCAN relaxation (10 atoms, 252 k-points, 5 steps): 13 s on 4 vCPUs (AMD EPYC).", "Our DFT code, r²SCAN single point with band energies (10 atoms, 288 k-points, bands at 161 k-points): 11 s on 16 vCPUs (AMD EPYC).", "Our DFT code, r²SCAN single point with density of states (10 atoms, 108 k-points, 864-point k-mesh for the density of states): 15 s on 4 vCPUs (AMD EPYC).", "Our DFT code, r²SCAN+SOC single point with density of states (10 atoms, 108 k-points, 864-point k-mesh for the density of states): 17 s on 16 vCPUs (AMD EPYC).", "Together these used 16 vCPU-minutes."]}}